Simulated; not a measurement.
{"material": "amorphous Ta₅₀Ti₄₂Nb₈ oxide", "nominal_atomic_percent": {"Nb": 2.43, "O": 69.6, "Ta": 15.2, "Ti": 12.77}, "how_its_cells_were_made": "The learned potential PET-MAD-S 1.6 cooled 6 melts of about 102 atoms (starting temperature 3800 to 4300 K) at 84 to 95 K/ps, with its pressure corrected to DFT's, to 45% of their starting temperature, and then to 300 K in a few ps. VASP, in r²SCAN+rVV10 without spin, then relaxed each glass's atoms and volume at 0 K. Springs kept the hot anions from pairing. So fast a quench leaves more disorder than a real glass has, and the composition may really crystallise or unmix.", "cell": "Number 2 of 6. One cell's values scatter about the glass's.", "atoms_in_the_cell": {"Nb": 3, "O": 71, "Ta": 15, "Ti": 13}, "structure": {"method": "A learned potential's quench, last relaxed in r²SCAN+rVV10 by our DFT code.", "cubic_cell_side_angstrom": 11.021, "positions_angstrom": {"Nb": [[2.85, 4.77, 6.48], [0.13, 8.53, 9.91], [7.66, 9.5, 0.42]], "O": [[8.32, 3.64, 4.94], [6.7, 0.03, 10.91], [7.87, 3.4, 10.75], [1.98, 4.26, 4.75], [4.7, 0.48, 6.83], [7.43, 6.05, 10.01], [6.07, 2.92, 6.31], [2.61, 9.24, 7.18], [7.91, 7.89, 1.55], [0.47, 10.1, 10.78], [0.31, 3.02, 8.86], [1.41, 1.22, 4.68], [6.96, 1.44, 3.97], [8.88, 2.75, 8.11], [7.64, 9.94, 5.43], [6.22, 3.62, 1.91], [0.38, 6.79, 8.72], [1.43, 1.48, 10.95], [10.35, 3.36, 3.18], [3.39, 2.0, 8.9], [10.1, 2.38, 0.71], [6.04, 1.65, 8.86], [1.39, 7.12, 5.96], [6.67, 7.62, 4.29], [10.22, 7.81, 2.82], [10.42, 9.24, 8.3], [1.76, 7.12, 3.27], [8.93, 5.4, 1.5], [3.97, 9.42, 4.86], [0.91, 4.96, 1.61], [9.63, 0.1, 3.7], [3.3, 2.82, 6.23], [5.15, 4.57, 10.58], [9.75, 0.24, 6.47], [1.15, 9.38, 4.08], [9.92, 1.04, 9.64], [1.24, 4.69, 7.34], [10.28, 4.59, 10.38], [4.56, 2.94, 3.9], [4.72, 9.78, 9.0], [0.47, 7.15, 0.47], [7.66, 10.53, 8.0], [9.41, 8.36, 10.78], [10.33, 5.82, 4.75], [6.2, 5.03, 4.51], [8.22, 7.85, 7.58], [4.2, 1.97, 0.81], [6.53, 5.87, 7.22], [4.29, 7.66, 3.03], [10.01, 8.59, 5.56], [0.76, 0.43, 2.0], [9.09, 10.65, 0.97], [2.66, 8.5, 1.35], [3.33, 10.52, 0.03], [4.97, 7.18, 9.36], [6.2, 6.16, 1.68], [1.01, 0.76, 7.88], [3.18, 10.69, 2.72], [6.87, 9.82, 2.52], [3.99, 6.08, 5.58], [3.34, 6.74, 10.97], [2.11, 8.5, 9.53], [5.56, 8.21, 6.86], [4.24, 4.27, 7.97], [2.23, 4.72, 9.97], [2.54, 2.46, 2.55], [7.11, 8.84, 9.74], [3.05, 6.39, 7.93], [3.45, 5.06, 1.92], [10.77, 2.86, 6.06], [5.42, 8.7, 0.73]], "Ta": [[3.84, 8.72, 10.57], [8.93, 9.51, 6.98], [4.31, 3.41, 2.06], [4.82, 2.28, 7.62], [10.33, 4.1, 1.45], [0.12, 7.51, 4.55], [2.16, 6.51, 1.51], [7.79, 10.84, 3.85], [5.8, 6.5, 5.58], [6.04, 7.84, 2.47], [6.79, 4.8, 0.43], [2.73, 0.8, 1.25], [10.36, 1.67, 7.43], [6.79, 7.17, 8.65], [4.31, 9.65, 6.65]], "Ti": [[3.92, 5.52, 9.51], [2.9, 8.96, 3.28], [2.6, 2.61, 4.46], [10.54, 0.55, 0.34], [9.64, 7.21, 1.29], [10.02, 4.0, 4.84], [6.53, 3.21, 4.64], [9.37, 2.91, 9.84], [1.69, 1.78, 9.17], [6.28, 10.84, 9.16], [0.46, 0.04, 3.74], [0.68, 4.96, 9.15], [1.81, 7.62, 7.65]]}}, "density": {"method": "The volume that VASP's r²SCAN+rVV10 gave after the learned potential's quench.", "known_error": "It was 4% from the measured density (root mean square) in 45 oxide glasses and dense films.", "g_per_cm3": 5.89}, "thermal_conductivity": {"method": "Calculated by the harmonic theory of Allen and Feldman, in r²SCAN+rVV10 without spin, by our plane-wave PAW DFT code. That relaxed the cell's atoms again at its volume, to 0.003 eV/Å, and found its force constants by perturbation theory, at 500 eV and Γ. They were interpolated to 4×4×4 wavevectors, with the long-ranged forces of the Born charges. A mode's diffusivity sums its couplings to the others by the heat flux, and we gave that sum's delta function a Gaussian's standard deviation of 1.1 meV, which is four spacings of the lower half of the modes. The modes have Bose–Einstein statistics, and the structure is frozen at every temperature. Anharmonicity, the long free paths of sound waves, any electrons' heat and a film's interfaces are left out.", "known_error": "It usually reads low, and it failed its check on films. For about 55 bulk oxide glasses at room temperature, it gave a median 0.8 of the measured value, and 0.65 to 1.1 for eight in ten. About a quarter of those were measured as diffusivities, which we multiplied by our own heat capacities. For 19 oxide and nitride films the median was 0.8 too, but that range was 0.5 to 1.6, and it predicted the changes between one laboratory's films no better than assuming none. In–Zn and In–Ga–Zn oxides read 0.45 to 0.75, and no oxide of Hf or Zr could be checked. Other temperatures are nearly unchecked, and the cold values can be much lower still, as Si₃N₄'s was at 100 K.", "at_300_k_w_per_m_k": 0.758, "along_x_y_and_z_at_300_k_w_per_m_k": [0.705, 0.782, 0.786], "by_temperature_w_per_m_k": {"100 K": 0.385, "150 K": 0.53, "200 K": 0.631, "250 K": 0.704, "300 K": 0.758, "400 K": 0.827, "500 K": 0.867, "600 K": 0.892}}, "dielectric_response": {"method": "Perturbation theory in r²SCAN+rVV10 by our DFT code, on a shifted 2×2×2 mesh, with the ions' part from the harmonic modes at Γ. One soft mode can dominate that part in a cell.", "known_error": "These weren't themselves checked against measurements. In 356 oxide cells both constants were a median 2% above those of a method in VASP, whose static constant erred by about 25% against measured oxides. That one was 1.6 to 1.8 times too high for five of nine films with much La or Zr, and only 0.4 to 0.6 of the four highest measured constants, those of Nb₂O₅, SrTa₂O₆, LaLuO₃ and a bismuth borate.", "electronic_dielectric_constant": 4.74, "static_dielectric_constant": 24.6, "mean_born_charges_e": {"Nb": 6.15, "O": -2.6, "Ta": 6.63, "Ti": 5.11}}, "run_times": ["r²SCAN+rVV10 relaxation, perturbation theory with a field and Allen–Feldman sums in our DFT code (102 atoms): 628 s on 16 vCPUs (AMD EPYC)."]}